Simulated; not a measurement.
{"formula": "Ni3(PO4)2", "space_group": "P2_1/c", "property": "Bader charges", "method": {"name": "r²SCAN+U (U = 2.4 eV on Ni), with Bader's analysis of the density", "program": "our DFT code", "known_error": "In our tests on over 100 crystals, our DFT code's and VASP's mean charges of an element differed by 0.01 e in the median, and by about 0.3 e at most, in perchlorates, where our DFT code's match a calculation with all the electrons."}, "notes": ["A Bader charge is not an oxidation state: in a salt it's usually smaller, and in an alloy it also counts how the atoms share the space.", "Our own script averages the atoms' charges, and gives any maximum of the density on a bond between two like atoms of a non-metal or metalloid to those atoms.", "The remaining notes are on the crystal's structure and ground state.", "In our tests on oxides of divalent Mn or Ni, the gap in r²SCAN with a U was mostly too narrow, by up to 1.8 eV.", "r²SCAN+U can choose the wrong magnetic order, or give one to a crystal that really has none."], "caution": "The crystal's structure or ground state is in some doubt; see the notes after the results.", "values": {"mean_charges_e": {"Ni": 1.41, "P": 3.85, "O": -1.49}, "mean_basin_volumes_Å3": {"Ni": 9.2, "P": 2.8, "O": 13.2}}, "structure": {"cell": {"a": 5.833, "b": 4.705, "c": 10.119, "beta": 91.08}, "sites": [["Ni", "2a", 0, 0, 0], ["Ni", "4e", 0.2576, 0.0134, 0.7261], ["P", "4e", 0.249, 0.578, 0.9052], ["O", "4e", 0.0341, 0.7345, 0.838], ["O", "4e", 0.2325, 0.2452, 0.3986], ["O", "4e", 0.2437, 0.6921, 0.0478], ["O", "4e", 0.4488, 0.7003, 0.827]], "relaxed_in": "r²SCAN+U (U = 2.4 eV on Ni)", "starting_structure": "a measured one from the Crystallography Open Database"}, "ground_state": {"method": "r²SCAN+U", "program": "our DFT code", "energy_above_hull_meV_per_atom": 0, "magnetic_order": "ferrimagnetic", "kind_of_order_is_decided_in_this_method": false}, "notes_on_the_results": {"notes": ["The remaining notes are on the crystal's structure and ground state.", "The magnetic order is undecided, since the lowest states are too close to rank with confidence.", "The gap depends on the order: in r²SCAN+U and on the same k-points, another state, with opposed spins and no net moment, has a gap that is 0.06 eV wider."]}, "run_times": {"this_property": ["Our DFT code, r²SCAN+U single point with Bader charges (26 atoms, 144 k-points, spin-polarised): 2.1 min on 16 vCPUs (AMD EPYC)."]}}